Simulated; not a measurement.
{"series": "Fluorite oxides with 2 Gd on cation sites and 1 anion vacancy, in a cell of 32 formula units, as a (111) film at +2% strain", "what_changes": "the host", "about": "These values are gathered from the members' own records, and the series may have further members that aren't given here. A pair of members is compared in the methods that have both. The methods disagree on it if two put it in opposite orders, each by more than any stated margin, and it's otherwise too close to tell if one is within that margin. Signs are counted likewise. A percentage is null where the mean size is within the margin. Agreement between methods doesn't show that they're right.", "quantities": [{"quantity": "the monoclinic (P2₁/c) phase's energy over that of the polar phase in the film's named orientation, in meV per formula unit"}, {"quantity": "the tetragonal (P4₂/nmc) phase's energy over that of the polar phase in the film's named orientation, in meV per formula unit"}, {"quantity": "the best-oriented polar phase's energy over that of the polar phase in the film's named orientation, in meV per formula unit"}, {"quantity": "the polar phase's gap, in eV", "methods_and_checks": ["DFT, from structures that the learned potential PET-MAD proposed. Each semilocal functional has its own relaxations, and any other method is a single point on those of r²SCAN+rVV10. A film is a bulk cell, strained from its own composition's stress-free polar phase. The gap counts a defect's level. The nearest checks against measurements follow. The HSE06 gap, against a film of Hf0.5Zr0.5O2: 6% too high on 1 value (mark 10%). This met our marks."], "members": [{"member": "Hf0.5Zr0.5O2", "r²SCAN+rVV10": 3.82, "r²SCAN": 3.88, "PBEsol": 3.42, "LDA": 3.4, "HSE06": 4.92}, {"member": "HfO2", "r²SCAN+rVV10": 3.89, "r²SCAN": 3.97, "PBEsol": 3.48, "LDA": 3.45, "HSE06": 5.0}, {"member": "ZrO2", "r²SCAN+rVV10": 3.99, "r²SCAN": 4.02, "PBEsol": 3.54, "LDA": 3.59, "HSE06": 5.08}], "agreement": {"margin": 0.03, "all methods": {"on_each_member's_sign": {"agree": 3, "disagree": 0}, "on_each_pair's_order": {"agree": 3, "disagree": 0}}, "r²SCAN against r²SCAN+rVV10": {"on_each_member's_sign": {"agree": 3, "disagree": 0}, "on_each_pair's_order": {"agree": 3, "disagree": 0}, "mean_difference": 0.0567, "mean_absolute_difference_as_percent_of_the_mean_size": 1.5, "mean_absolute_difference_in_changes_between_members_as_percent_of_their_mean_size": 29.4}, "PBEsol against r²SCAN+rVV10": {"on_each_member's_sign": {"agree": 3, "disagree": 0}, "on_each_pair's_order": {"agree": 3, "disagree": 0}, "mean_difference": -0.42, "mean_absolute_difference_as_percent_of_the_mean_size": 10.8, "mean_absolute_difference_in_changes_between_members_as_percent_of_their_mean_size": 29.4}, "LDA against r²SCAN+rVV10": {"on_each_member's_sign": {"agree": 3, "disagree": 0}, "on_each_pair's_order": {"agree": 3, "disagree": 0}, "mean_difference": -0.42, "mean_absolute_difference_as_percent_of_the_mean_size": 10.8, "mean_absolute_difference_in_changes_between_members_as_percent_of_their_mean_size": 23.5}, "HSE06 against r²SCAN+rVV10": {"on_each_member's_sign": {"agree": 3, "disagree": 0}, "on_each_pair's_order": {"agree": 3, "disagree": 0}, "mean_difference": 1.1, "mean_absolute_difference_as_percent_of_the_mean_size": 28.2, "mean_absolute_difference_in_changes_between_members_as_percent_of_their_mean_size": 11.8}}}, {"quantity": "the barrier to uniform reversal by the tetragonal structure, in meV per formula unit"}, {"quantity": "the barrier to uniform reversal across the cation planes, in meV per formula unit"}, {"quantity": "the barrier on the lowest free path found, in meV per formula unit"}, {"quantity": "the polarisation that reverses by the tetragonal structure, in μC/cm²", "methods_and_checks": ["DFT, from structures that the learned potential PET-MAD proposed. Each semilocal functional has its own relaxations, and any other method is a single point on those of r²SCAN+rVV10. A film is a bulk cell, strained from its own composition's stress-free polar phase. The nearest checks against measurements follow, for r²SCAN+rVV10. The polarisation by the tetragonal route, against spontaneous ones inferred from Y-doped HfO2 films: 12% off on 3 values (mark 20%). This met our marks. That polarisation, against √3 times the remanent one of (111) HfO2 films with Ce, Y or Zr: 2.1 times as large on 5 values (mark 20%); the changes are 46% off; 2 of 2 go the right way. This missed our marks. A remanent value counts only the part of a film that is polar and switches."], "members": [{"member": "Hf0.5Zr0.5O2", "r²SCAN+rVV10": 43.2, "r²SCAN": 40.7, "PBEsol": 43.8, "LDA": 46.0}, {"member": "HfO2", "r²SCAN+rVV10": 43.8, "r²SCAN": 41.2, "PBEsol": 44.1, "LDA": 46.9}, {"member": "ZrO2", "r²SCAN+rVV10": 41.3, "r²SCAN": 39.5, "PBEsol": 42.8, "LDA": 43.2}], "agreement": {"margin": 0.3, "all methods": {"on_each_member's_sign": {"agree": 3, "disagree": 0}, "on_each_pair's_order": {"agree": 2, "disagree": 0, "too_close_to_tell": 1}}, "r²SCAN against r²SCAN+rVV10": {"on_each_member's_sign": {"agree": 3, "disagree": 0}, "on_each_pair's_order": {"agree": 3, "disagree": 0}, "mean_difference": -2.3, "mean_absolute_difference_as_percent_of_the_mean_size": 5.4, "mean_absolute_difference_in_changes_between_members_as_percent_of_their_mean_size": 32.0}, "PBEsol against r²SCAN+rVV10": {"on_each_member's_sign": {"agree": 3, "disagree": 0}, "on_each_pair's_order": {"agree": 2, "disagree": 0, "too_close_to_tell": 1}, "mean_difference": 0.8, "mean_absolute_difference_as_percent_of_the_mean_size": 1.9, "mean_absolute_difference_in_changes_between_members_as_percent_of_their_mean_size": 48.0}, "LDA against r²SCAN+rVV10": {"on_each_member's_sign": {"agree": 3, "disagree": 0}, "on_each_pair's_order": {"agree": 3, "disagree": 0}, "mean_difference": 2.6, "mean_absolute_difference_as_percent_of_the_mean_size": 6.1, "mean_absolute_difference_in_changes_between_members_as_percent_of_their_mean_size": 48.0}}}, {"quantity": "the polarisation that reverses across the cation planes, in μC/cm²", "methods_and_checks": ["DFT, from structures that the learned potential PET-MAD proposed. Each semilocal functional has its own relaxations, and any other method is a single point on those of r²SCAN+rVV10. A film is a bulk cell, strained from its own composition's stress-free polar phase. The nearest checks against measurements follow, for r²SCAN+rVV10. The polarisation by the tetragonal route, against spontaneous ones inferred from Y-doped HfO2 films: 12% off on 3 values (mark 20%). This met our marks. That polarisation, against √3 times the remanent one of (111) HfO2 films with Ce, Y or Zr: 2.1 times as large on 5 values (mark 20%); the changes are 46% off; 2 of 2 go the right way. This missed our marks. A remanent value counts only the part of a film that is polar and switches."], "members": [{"member": "Hf0.5Zr0.5O2", "r²SCAN+rVV10": 69.7, "r²SCAN": 71.4, "PBEsol": 69.6, "LDA": 69.4}, {"member": "HfO2", "r²SCAN+rVV10": 70.3, "r²SCAN": 72.1, "PBEsol": 70.2, "LDA": 69.7}, {"member": "ZrO2", "r²SCAN+rVV10": 72.0, "r²SCAN": 73.3, "PBEsol": 71.4, "LDA": 72.9}], "agreement": {"margin": 0.3, "all methods": {"on_each_member's_sign": {"agree": 3, "disagree": 0}, "on_each_pair's_order": {"agree": 2, "disagree": 0, "too_close_to_tell": 1}}, "r²SCAN against r²SCAN+rVV10": {"on_each_member's_sign": {"agree": 3, "disagree": 0}, "on_each_pair's_order": {"agree": 3, "disagree": 0}, "mean_difference": 1.6, "mean_absolute_difference_as_percent_of_the_mean_size": 2.3, "mean_absolute_difference_in_changes_between_members_as_percent_of_their_mean_size": 21.7}, "PBEsol against r²SCAN+rVV10": {"on_each_member's_sign": {"agree": 3, "disagree": 0}, "on_each_pair's_order": {"agree": 3, "disagree": 0}, "mean_difference": -0.267, "mean_absolute_difference_as_percent_of_the_mean_size": 0.4, "mean_absolute_difference_in_changes_between_members_as_percent_of_their_mean_size": 21.7}, "LDA against r²SCAN+rVV10": {"on_each_member's_sign": {"agree": 3, "disagree": 0}, "on_each_pair's_order": {"agree": 2, "disagree": 0, "too_close_to_tell": 1}, "mean_difference": 0.0, "mean_absolute_difference_as_percent_of_the_mean_size": 0.8, "mean_absolute_difference_in_changes_between_members_as_percent_of_their_mean_size": 65.2}}}]}